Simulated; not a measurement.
{"step": "CH3CCHC(CH3)O* → CH3CCHCCH3* + O*", "face": "NiAl(100)", "about": "Part of a network of reactions for the thermal atomic layer deposition of NiAl on itself. The slab was cut from the crystal at rev-vdW-DF2's lattice (a = 2.881 Å), and is 8.6 Å thick, with its lowest 57% of atoms held and Al outermost. In rev-vdW-DF2 its surface energy is 26% above that of the lowest face that was tried, (110), at chemical potentials midway between those of the film's equilibria with its two neighbouring solids. In rev-vdW-DF2's tests of this slab with Cl, CO and an adatom, a finer k-mesh than the energies' moved an energy of adsorption by up to 0.02 eV (1.4%), a wider cell (where the site was the same) by 0.007 eV (0.4%), and more held layers by 0.03 eV (1.9%), where the percentages are of those energies' mean size.", "method": "Plane-wave PAW DFT in our DFT code. rev-vdW-DF2 made the structures and vibrations, from starts that learned potentials proposed, and r²SCAN+rVV10, optB88-vdW and RPBE are single points on those structures. optB88-vdW is close kin to rev-vdW-DF2, so their agreement shows little, and RPBE has no dispersion, so it binds large fragments too weakly. A star marks what is adsorbed. Each fragment is alone in its cell on a clean face, where a film that grows is crowded and rough. Energies are electronic, with no zero-point energy unless they say so. The slab is Al48Ni36, with its lowest 48 atoms held, in a cell of 1.00 nm² by 25 Å, with a dipole correction. Its k-mesh is 2×2 shifted for structures and 3×3 shifted for energies, which are extrapolated from a Gaussian smearing of 0.2 eV. Each energy had a search for lower electronic states. rev-vdW-DF2's also tested for a magnet, and the other methods have spin only where it found one. Wavenumbers are with the slab held still, so by the reduced mass the stretch of a bond to one of its atoms is too low, by up to about half where that atom is much the lighter. Reactants and products are each at their lowest found, and apart, from runs that aren't among those timed here. Atoms count as bonded within 1.22 times the sum of their covalent radii plus 0.1 Å, and hollows of different stacking aren't told apart.", "search": "The learned potential PET-MAD began 18 scans and 40 guesses with the bonds half made, and refined the lowest, which it also tried at 24 other places. Another learned potential climbed from 32 copies of the lowest tops. DFT tried 3 of the lowest paths, and a lower one may exist. Moves between sites and conformers are taken to be faster than the step. One calculator jumped between all these structures, which is the likely cause of any warning on its trajectory's energy.", "known_errors": ["Against 15 barriers of small molecules on Ru, Rh, Ir and NiAl, derived from measurements (three are those of functionals that match molecular beams, one of them RPBE), the mean absolute error was 0.41 eV (46% of the mean size) in rev-vdW-DF2, 0.50 (55%) in r²SCAN+rVV10, 0.35 (39%) in optB88-vdW and 0.16 (18%) in RPBE. On average rev-vdW-DF2 put the 7 from the gas 0.56 eV (77%) too low, the 5 splittings on the surface 0.29 eV (31%) too low and the 3 recombinations 0.28 eV (22%) too high. In rev-vdW-DF2, 29 differences between them of over 0.2 eV (0.87 on average) were 58% off, and 86% had the right sign. So rev-vdW-DF2 missed our pass mark (0.2 eV and 25%, with differences under 50% off and 85% right in sign). RPBE met it. Trends between faces are barely tested. No measured case had a halogen, a precursor or a large ligand, or was on Mo or a silicide.", "A random 162 steps were searched again on PET-MAD alone, about three times as hard and from another seed. In rev-vdW-DF2 its top was over 0.1 eV lower (about 14% of a typical barrier) in 24, and that much higher in 11. Only 10 of the lower ones were converged saddles that lead to the products, and those were at most 0.5 eV lower.", "As a test of the program alone, VASP made r²SCAN+rVV10 single points on the same structures for 1099 steps of smaller fragments without spin. Its barriers differed from our DFT code's by a mean 0.004 eV (0.6% of their mean size), and by at most 0.03."], "outcome": "The top is a saddle that was converged on DFT's forces, with a negative curvature along its mode. DFT relaxations from its two sides gave the structures before and after it. Those could stop at 0.05 eV/Å, so either may be a shelf and no true minimum.", "top_above_the_reactants_eV": {"rev-vdW-DF2": 0.45, "r²SCAN+rVV10": 0.5, "optB88-vdW": 0.33, "RPBE": 0.51, "range": "0.18 eV, 40% of their mean size (0.17 eV without RPBE)"}, "reaction_energy_eV": {"rev-vdW-DF2": -1.27, "r²SCAN+rVV10": -1.32, "optB88-vdW": -1.42, "RPBE": -1.23, "range": "0.19 eV, 15% of their mean size (0.15 eV without RPBE)", "signs": "agree"}, "rates": {"about": "By transition-state theory, at kT/h over the highest in free energy of the top and the two sides, with no tunnelling, diffusion or count of equivalent paths. Where two fragments meet, a constant is per site, and is to be multiplied by both coverages. The adsorbate's atoms vibrate harmonically on a rigid slab, with imaginary modes and those under 50 cm⁻¹ raised to that, which understates the entropy of what is loosely bound.", "°C": [200, 300, 400], "forward": {"rev-vdW-DF2_zero_point_change_to_the_top_eV": -0.06, "rev-vdW-DF2_prefactor_over_the_top_at_300_°C_per_s": "7.4e+12", "log10_rate_constant_per_s": {"rev-vdW-DF2": [8.7, 9.5, 10.0], "r²SCAN+rVV10": [8.2, 9.0, 9.6], "optB88-vdW": [10.0, 10.5, 10.9], "RPBE": [8.0, 8.9, 9.6], "range": [2.0, 1.6, 1.3], "range_without_RPBE": [1.8, 1.5, 1.3]}}, "backward": {"rev-vdW-DF2_zero_point_change_to_the_top_eV": 0.0, "rev-vdW-DF2_prefactor_over_the_top_at_300_°C_per_s": "4.0e+12", "log10_rate_constant_per_s": {"rev-vdW-DF2": [-5.8, -2.6, -0.3], "r²SCAN+rVV10": [-6.7, -3.3, -1.0], "optB88-vdW": [-6.0, -2.7, -0.4], "RPBE": [-5.9, -2.7, -0.4], "range": [0.9, 0.7, 0.7], "range_without_RPBE": [0.9, 0.7, 0.7]}}}, "in_rev-vdW-DF2": {"apart": {"CH3CCHC(CH3)O*": "C to 2 Al; C to 1 Al; O to 1 Al", "CH3CCHCCH3*": "C to 2 Al (×2)", "O*": "O to 2 Al"}, "along_the_path": {"before": {"eV_against_the_top_on_the_structures_mesh": -0.17, "parting_C8–O13_Å": 1.55, "bonded": "C to 1 Al (×2); O to 2 Al"}, "top": {"eV_against_the_top_on_the_structures_mesh": 0.0, "parting_C8–O13_Å": 2.01, "bonded": "C to 1 Al (×2); O to 2 Al"}, "after": {"eV_against_the_top_on_the_structures_mesh": -1.62, "parting_C8–O13_Å": 4.48, "bonded": "C to 2 Al (×2); O to 2 Al"}}, "at_the_top": {"bonds_to_the_slab_Å": {"C5–Al(s)": [2.0], "C8–Al(s)": [2.08], "O13–Al(s)": [1.8, 1.86]}, "own_bonds_Å": {"C1–C5": 1.5, "C5–C6": 1.36, "C6–C8": 1.44, "C8–C9": 1.5}, "bader_charge_e": -2.55, "bader_charges_e": {"C1": 0.01, "C5": -0.64, "C6": -0.03, "C8": -0.46, "C9": 0.02, "O13": -1.46}, "work_function_eV": {"clean": 4.22, "with_it": 3.9}, "largest_move_of_a_slab_atom_Å": 0.26, "wavenumbers_cm-1": "277i 76 116 126 156 202 215 233 251 321 361 374 454 524 527 565 833 925 933 983 990 1061 1121 1213 1297 1337 1338 1403 1406 1408 1419 1511 2882 2897 2919 2925 2948 2964 2980", "structure_Å": "C1 0.00 0.00 2.94; H2 1.01 0.40 2.72; H3 -0.69 0.84 2.75; H4 -0.04 -0.25 4.02; C5 -0.31 -1.18 2.08; C6 -0.54 -2.39 2.67; H7 -0.47 -2.47 3.77; C8 -0.80 -3.62 1.97; C9 -0.96 -4.81 2.87; H10 -1.98 -4.77 3.30; H11 -0.23 -4.80 3.70; H12 -0.89 -5.77 2.33; O13 1.04 -4.05 1.27; Al(s) -0.28 -1.13 0.08; Al(s) -1.75 -3.59 0.12; Al(s) 1.99 -2.96 0.11; Al(s) 0.63 -5.22 -0.03"}}, "run_times": ["a search for a fragment's poses with the learned potential PET-MAD (97 atoms): 749 s on 16 vCPUs (AMD EPYC).", "a search for a step's saddles with the learned potential PET-MAD (97 atoms): 816 s on 16 vCPUs (Intel Xeon).", "rev-vdW-DF2 search for a saddle and its ends in our DFT code, with the learned potential PET-MAD choosing the steps (97 atoms): 1,461 s on 16 vCPUs (Intel Xeon).", "rev-vdW-DF2 relaxation of a slab in our DFT code (84 atoms): 53 s on 16 vCPUs (Intel Xeon).", "rev-vdW-DF2 single point on a slab in our DFT code, with a search for lower electronic states, 3 runs (84 to 97 atoms): 25 to 516 s each on 16 vCPUs (AMD EPYC, Intel Xeon).", "r²SCAN+rVV10 single point on a slab in our DFT code, with a search for lower electronic states, 2 runs (84 to 97 atoms): 130 to 214 s each on 16 vCPUs (AMD EPYC, Intel Xeon).", "optB88-vdW single point on a slab in our DFT code, with a search for lower electronic states, 2 runs (84 to 97 atoms): 37 to 225 s each on 16 vCPUs (AMD EPYC, Intel Xeon).", "RPBE single point on a slab in our DFT code, with a search for lower electronic states, 2 runs (84 to 97 atoms): 58 to 82 s each on 16 vCPUs (Intel Xeon).", "searches for saddles and their ends with a learned potential, and not DFT (97 atoms): 26 s on one shared H100.", "rev-vdW-DF2 force constants of an adsorbate by finite differences in our DFT code, 3 runs (97 atoms): 456 to 1,086 s each on 16 vCPUs (AMD EPYC, Intel Xeon)."]}